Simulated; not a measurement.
{"material": "amorphous Ge₀.₈Ti₀.₂O₂ on Si", "family": "amorphous insulators on silicon, germanium and other cubic channels", "design": {"channel": "Si", "host": "Ge", "guest": "Ti", "share": 0.2, "nitrogen": 0}, "what": "one periodic stack of amorphous Ge₀.₈Ti₀.₂O₂ and Si(001), with two interfaces", "formula": "Ti8Ge32O96Si88", "method": "A stack is periodic, with two abrupt interfaces on Si(001), and has no native oxide, interlayer, hydrogen or fixed charge. The insulator has just enough extra anions to take the electrons of the faces' cut bonds. The insulator was melted and quenched between the faces by the learned potential PET-MAD, with every mass set to 25 u, under restraints that keep the channel whole, its back bonds free of anions, the anions apart and the film unpolarised. Then r²SCAN relaxed it for up to about eight steps at one k-point, with the channel's inner planes held, and lined up the two sides by the potentials at their atoms. The insulator's edges are medians over 6 cells of the glass alone, which PET-MAD quenched and r²SCAN relaxed. They are from PBE0 with 1/ε∞ of exact exchange, in one snapshot of PET-MAD's zero-point and 300 K vibrations. The channel's edges are HSE06's at r²SCAN's lattice, with the valence edge raised as spin–orbit coupling raises r²SCAN's. The code is our DFT code, but for the channel's lattice and spin–orbit shift and the glass's ε∞, which are VASP's.", "check_against_measurements": {"summary": "This method failed its check, against internal photoemission from one group on 12 channels and photoemission from seven groups on silicon. Between channels, a change in the insulator's conduction edge over the channel's valence edge was 0.68 eV off (root mean square), where 0.5 was allowed and predicting no change gives 0.70. A change of insulator was 0.69 eV off for electrons, against 0.64, and 0.87 for holes, against 0.92. Without silica, both were about twice as far off as predicting no change. Against internal photoemission, the conduction edges of insulators other than silica lay 0.5 eV too low on silicon, on average, and 0.5 eV too high on germanium. Barriers for holes were 0.7 eV too high on average, and Al₂O₃'s and HfO₂'s on silicon 0.9 to 2.3 eV too high. Nine of the alloy channels weren't compared, SiGe among them. The channel's gap, which the barrier for electrons subtracts, is unchecked, as are the density, the permittivity and the bonds.", "properties": {}}, "caveats": ["The potential feels no long-range field, and it sets where the ions near the interface end up, and so the interface's dipole. Melting eight pairs again in r²SCAN moved their mean barriers by up to 0.7 eV, and the standard errors leave that out.", "A stack has a gap if r²SCAN gives it over 0.3 eV at its one k-point. The others are averaged in, and the mean is unsound if they are the majority.", "By our own rule, a cell is partly crystallised if its cations' strongest Bragg peak is over half a perfect crystal's. Glassy ones have 0.15 to 0.4 of it, and some lie between.", "The hybrid's gaps of these glasses can miss those of real films by about 2 eV either way. Silica's is 9.9 eV against a measured 8.9 (Afanas'ev and Stesmans, 2000)."], "this_stack": {"electron_barrier_ev": 1.368, "hole_barrier_ev": 4.232, "r2scan_gap_at_one_k_point_ev": 0.406}, "mean_of_all_stacks": {"electron_barrier_ev": 1.458, "hole_barrier_ev": 4.144, "percent_with_a_gap": 60.0}, "partly_crystallised": false, "strongest_bragg_peak_of_the_cations": 0.202, "mean_atom_of_the_channel_faces": {"bonds_to_insulator_anions": 2.062, "bonds_to_insulator_cations": 0.0, "bonds_along_the_face": 0.0, "share_with_under_four_bonds": 0.0}, "largest_force_left_ev_angstrom": 0.123, "quench_ps": 13.8, "structure_from_learned_potential": {"lattice_angstrom": [[10.88, 0.0, 0.0], [0.0, 10.88, 0.0], [0.0, 0.0, 32.348]], "sites_fractional": [["Si", 0.9565, 0.9598, 0.4229], ["Si", 0.2424, 0.2607, 0.4215], ["Si", 0.0118, 0.5136, 0.419], ["Si", 0.2289, 0.7091, 0.4218], ["Si", 0.5266, 0.0235, 0.4224], ["Si", 0.7348, 0.2283, 0.4206], ["Si", 0.5374, 0.532, 0.4192], ["Si", 0.7297, 0.7613, 0.4273], ["Si", 0.1151, 0.3697, 0.3762], ["Si", 0.3715, 0.1256, 0.3827], ["Si", 0.1214, 0.8669, 0.3836], ["Si", 0.3764, 0.6173, 0.3783], ["Si", 0.6277, 0.3735, 0.3794], ["Si", 0.8723, 0.1151, 0.3789], ["Si", 0.6201, 0.8765, 0.3781], ["Si", 0.867, 0.6315, 0.3812], ["Si", 0.9934, 0.243, 0.336], ["Si", 0.2472, 0.9968, 0.34], ["Si", 0.9988, 0.7476, 0.3378], ["Si", 0.2484, 0.4947, 0.3362], ["Si", 0.4971, 0.2489, 0.3381], ["Si", 0.7464, 0.9972, 0.3357], ["Si", 0.4957, 0.7498, 0.3367], ["Si", 0.7528, 0.5007, 0.3374], ["Si", 0.125, 0.125, 0.2943], ["Si", 0.375, 0.375, 0.2943], ["Si", 0.125, 0.625, 0.2943], ["Si", 0.375, 0.875, 0.2943], ["Si", 0.625, 0.125, 0.2943], ["Si", 0.875, 0.375, 0.2943], ["Si", 0.625, 0.625, 0.2943], ["Si", 0.875, 0.875, 0.2943], ["Si", 0.0, 0.0, 0.2522], ["Si", 0.25, 0.25, 0.2522], ["Si", 0.0, 0.5, 0.2522], ["Si", 0.25, 0.75, 0.2522], ["Si", 0.5, 0.0, 0.2522], ["Si", 0.75, 0.25, 0.2522], ["Si", 0.5, 0.5, 0.2522], ["Si", 0.75, 0.75, 0.2522], ["Si", 0.125, 0.375, 0.2102], ["Si", 0.375, 0.125, 0.2102], ["Si", 0.125, 0.875, 0.2102], ["Si", 0.375, 0.625, 0.2102], ["Si", 0.625, 0.375, 0.2102], ["Si", 0.875, 0.125, 0.2102], ["Si", 0.625, 0.875, 0.2102], ["Si", 0.875, 0.625, 0.2102], ["Si", 0.0, 0.25, 0.1682], ["Si", 0.25, 0.0, 0.1682], ["Si", 0.0, 0.75, 0.1682], ["Si", 0.25, 0.5, 0.1682], ["Si", 0.5, 0.25, 0.1682], ["Si", 0.75, 0.0, 0.1682], ["Si", 0.5, 0.75, 0.1682], ["Si", 0.75, 0.5, 0.1682], ["Si", 0.125, 0.125, 0.1261], ["Si", 0.375, 0.375, 0.1261], ["Si", 0.125, 0.625, 0.1261], ["Si", 0.375, 0.875, 0.1261], ["Si", 0.625, 0.125, 0.1261], ["Si", 0.875, 0.375, 0.1261], ["Si", 0.625, 0.625, 0.1261], ["Si", 0.875, 0.875, 0.1261], ["Si", 0.994, 0.0017, 0.084], ["Si", 0.2511, 0.2537, 0.084], ["Si", 0.9945, 0.5044, 0.0845], ["Si", 0.2543, 0.7494, 0.0836], ["Si", 0.4936, 0.0029, 0.0842], ["Si", 0.7515, 0.2513, 0.0831], ["Si", 0.5, 0.4984, 0.0821], ["Si", 0.7514, 0.7518, 0.083], ["Si", 0.1207, 0.3803, 0.0446], ["Si", 0.3784, 0.134, 0.0406], ["Si", 0.1236, 0.8763, 0.0451], ["Si", 0.377, 0.6259, 0.0389], ["Si", 0.6308, 0.3755, 0.0396], ["Si", 0.8725, 0.1257, 0.0393], ["Si", 0.6166, 0.8756, 0.0436], ["Si", 0.8814, 0.6323, 0.0392], ["Si", 0.0283, 0.2323, 0.0009], ["Si", 0.2283, 0.0196, 0.005], ["Si", 0.0266, 0.7453, 0.9967], ["Si", 0.2197, 0.523, 0.0014], ["Si", 0.5209, 0.2392, 0.9952], ["Si", 0.7152, 0.0195, 0.0018], ["Si", 0.5343, 0.7243, 0.9978], ["Si", 0.7459, 0.516, 0.9977], ["O", 0.2689, 0.4273, 0.9676], ["Ge", 0.2237, 0.6344, 0.7144], ["O", 0.7014, 0.4398, 0.5947], ["O", 0.5696, 0.2083, 0.5777], ["O", 0.7928, 0.8877, 0.6148], ["O", 0.1801, 0.7765, 0.5462], ["Ge", 0.4348, 0.2057, 0.5474], ["Ge", 0.9364, 0.2185, 0.5795], ["O", 0.5064, 0.4543, 0.5493], ["O", 0.3502, 0.7717, 0.8905], ["O", 0.1622, 0.3847, 0.838], ["O", 0.624, 0.6815, 0.5689], ["O", 0.8513, 0.8606, 0.4349], ["O", 0.65, 0.6275, 0.4203], ["Ge", 0.9188, 0.3959, 0.9234], ["O", 0.8908, 0.0519, 0.9077], ["Ge", 0.2882, 0.8214, 0.5085], ["O", 0.8987, 0.493, 0.6661], ["O", 0.4915, 0.5297, 0.9239], ["O", 0.8625, 0.3042, 0.884], ["O", 0.7901, 0.2717, 0.4651], ["Ge", 0.5168, 0.6569, 0.7015], ["Ge", 0.0421, 0.7882, 0.5734], ["O", 0.4946, 0.968, 0.4679], ["O", 0.2782, 0.9358, 0.9676], ["O", 0.0153, 0.5058, 0.9025], ["O", 0.4896, 0.4744, 0.7141], ["O", 0.3527, 0.6372, 0.8039], ["O", 0.4545, 0.404, 0.6262], ["O", 0.94, 0.322, 0.5377], ["O", 0.1714, 0.0592, 0.7064], ["O", 0.9658, 0.1086, 0.7562], ["O", 0.4637, 0.1424, 0.8258], ["O", 0.7436, 0.8181, 0.806], ["Ge", 0.4323, 0.0862, 0.7702], ["O", 0.0381, 0.2709, 0.6872], ["Ge", 0.4743, 0.6805, 0.9059], ["O", 0.5867, 0.819, 0.7006], ["O", 0.3108, 0.2919, 0.5736], ["O", 0.6028, 0.2803, 0.6656], ["Ge", 0.5714, 0.8708, 0.5031], ["O", 0.1184, 0.6121, 0.4313], ["Ge", 0.5137, 0.7031, 0.6086], ["O", 0.7557, 0.9271, 0.965], ["O", 0.3751, 0.6279, 0.5948], ["O", 0.9958, 0.0261, 0.4663], ["O", 0.6618, 0.9467, 0.5399], ["O", 0.3157, 0.383, 0.438], ["Ge", 0.3875, 0.4118, 0.4852], ["O", 0.9194, 0.839, 0.5418], ["O", 0.4385, 0.8127, 0.5289], ["O", 0.3424, 0.0773, 0.548], ["O", 0.7457, 0.9815, 0.746], ["O", 0.6451, 0.1825, 0.8919], ["Ge", 0.4608, 0.3539, 0.6799], ["O", 0.5004, 0.7721, 0.9519], ["O", 0.8214, 0.7949, 0.8908], ["Ge", 0.1466, 0.9872, 0.8339], ["Ge", 0.5329, 0.9315, 0.665], ["Ge", 0.2949, 0.1033, 0.6756], ["O", 0.2774, 0.5341, 0.8965], ["O", 0.5606, 0.6601, 0.7542], ["Ge", 0.8678, 0.9024, 0.9271], ["O", 0.3603, 0.6992, 0.6947], ["O", 0.2973, 0.7212, 0.4664], ["Ti", 0.6319, 0.8414, 0.7607], ["Ge", 0.3719, 0.4166, 0.9244], ["O", 0.1146, 0.6509, 0.8387], ["Ge", 0.922, 0.8945, 0.6475], ["Ge", 0.2154, 0.7216, 0.8033], ["Ti", 0.3597, 0.4746, 0.5735], ["O", 0.8447, 0.2697, 0.622], ["O", 0.6336, 0.9547, 0.8689], ["Ge", 0.6022, 0.3266, 0.6129], ["O", 0.6476, 0.0408, 0.6649], ["Ti", 0.292, 0.2777, 0.8355], ["O", 0.4937, 0.859, 0.6189], ["Ge", 0.0244, 0.1208, 0.7063], ["Ti", 0.6583, 0.5287, 0.5498], ["Ti", 0.8713, 0.014, 0.7888], ["Ti", 0.306, 0.9207, 0.9119], ["Ge", 0.8067, 0.9394, 0.5631], ["O", 0.0811, 0.2237, 0.6027], ["O", 0.1628, 0.9618, 0.8876], ["O", 0.4052, 0.995, 0.6896], ["O", 0.2897, 0.4822, 0.5215], ["O", 0.2008, 0.1352, 0.8251], ["O", 0.4191, 0.0365, 0.9029], ["O", 0.4513, 0.2666, 0.4979], ["O", 0.0533, 0.8945, 0.6148], ["O", 0.3943, 0.3748, 0.8001], ["O", 0.1831, 0.1984, 0.463], ["O", 0.9909, 0.296, 0.9579], ["Ge", 0.8679, 0.3806, 0.4943], ["O", 0.265, 0.5008, 0.7413], ["O", 0.7673, 0.4974, 0.5093], ["O", 0.9236, 0.7553, 0.6756], ["O", 0.5052, 0.5083, 0.4683], ["O", 0.246, 0.877, 0.8123], ["O", 0.2702, 0.0777, 0.6238], ["O", 0.1355, 0.5981, 0.6714], ["O", 0.0018, 0.6469, 0.5983], ["O", 0.1278, 0.1238, 0.9905], ["O", 0.5923, 0.6931, 0.8688], ["O", 0.6306, 0.1271, 0.4324], ["Ti", 0.4061, 0.5114, 0.7712], ["O", 0.6707, 0.7776, 0.4753], ["O", 0.5733, 0.1625, 0.743], ["Ge", 0.9872, 0.6217, 0.6524], ["O", 0.125, 0.6337, 0.9856], ["Ge", 0.2119, 0.149, 0.5791], ["O", 0.3484, 0.2987, 0.887], ["O", 0.5175, 0.9294, 0.7806], ["O", 0.8035, 0.2629, 0.7076], ["O", 0.9202, 0.0291, 0.6768], ["O", 0.983, 0.826, 0.9563], ["Ge", 0.6938, 0.812, 0.8575], ["Ge", 0.8965, 0.3311, 0.6697], ["Ge", 0.135, 0.0663, 0.4889], ["O", 0.3398, 0.255, 0.69], ["O", 0.1047, 0.091, 0.5408], ["O", 0.8536, 0.0917, 0.5628], ["O", 0.8056, 0.4667, 0.9545], ["O", 0.1527, 0.7248, 0.7522], ["O", 0.2376, 0.9481, 0.4799], ["O", 0.6205, 0.127, 0.986], ["O", 0.6437, 0.6239, 0.9908], ["Ge", 0.1437, 0.5173, 0.8682], ["O", 0.9776, 0.4457, 0.4624], ["O", 0.9976, 0.9457, 0.8183], ["Ti", 0.6964, 0.1291, 0.7106], ["Ge", 0.7993, 0.1574, 0.8785], ["Ge", 0.5357, 0.0831, 0.8695], ["O", 0.4696, 0.3072, 0.9557], ["O", 0.5756, 0.6248, 0.6518], ["O", 0.8071, 0.1175, 0.8261]]}, "structure_after_r2scan": {"lattice_angstrom": [[10.88, 0.0, 0.0], [0.0, 10.88, 0.0], [0.0, 0.0, 32.348]], "sites_fractional": [["Si", 0.9546, 0.9487, 0.4224], ["Si", 0.2414, 0.2663, 0.4216], ["Si", 0.0221, 0.5144, 0.4199], ["Si", 0.2357, 0.7123, 0.4208], ["Si", 0.5209, 0.0356, 0.4228], ["Si", 0.7367, 0.2314, 0.4205], ["Si", 0.5576, 0.5432, 0.4171], ["Si", 0.7096, 0.7828, 0.4311], ["Si", 0.1183, 0.374, 0.375], ["Si", 0.3679, 0.1318, 0.3825], ["Si", 0.1246, 0.8674, 0.384], ["Si", 0.3858, 0.6225, 0.3789], ["Si", 0.6311, 0.3743, 0.3793], ["Si", 0.8737, 0.113, 0.381], ["Si", 0.612, 0.8886, 0.3781], ["Si", 0.8895, 0.6059, 0.373], ["Si", 0.9939, 0.2425, 0.3367], ["Si", 0.2472, 0.9985, 0.3397], ["Si", 0.0026, 0.7524, 0.3371], ["Si", 0.254, 0.4997, 0.3364], ["Si", 0.4977, 0.2509, 0.338], ["Si", 0.7483, 0.0, 0.3362], ["Si", 0.4983, 0.7531, 0.3362], ["Si", 0.7489, 0.4955, 0.3351], ["Si", 0.125, 0.125, 0.2943], ["Si", 0.375, 0.375, 0.2943], ["Si", 0.125, 0.625, 0.2943], ["Si", 0.375, 0.875, 0.2943], ["Si", 0.625, 0.125, 0.2943], ["Si", 0.875, 0.375, 0.2943], ["Si", 0.625, 0.625, 0.2943], ["Si", 0.875, 0.875, 0.2943], ["Si", 0.0, 0.0, 0.2522], ["Si", 0.25, 0.25, 0.2522], ["Si", 0.0, 0.5, 0.2522], ["Si", 0.25, 0.75, 0.2522], ["Si", 0.5, 0.0, 0.2522], ["Si", 0.75, 0.25, 0.2522], ["Si", 0.5, 0.5, 0.2522], ["Si", 0.75, 0.75, 0.2522], ["Si", 0.125, 0.375, 0.2102], ["Si", 0.375, 0.125, 0.2102], ["Si", 0.125, 0.875, 0.2102], ["Si", 0.375, 0.625, 0.2102], ["Si", 0.625, 0.375, 0.2102], ["Si", 0.875, 0.125, 0.2102], ["Si", 0.625, 0.875, 0.2102], ["Si", 0.875, 0.625, 0.2102], ["Si", 0.0, 0.25, 0.1682], ["Si", 0.25, 0.0, 0.1682], ["Si", 0.0, 0.75, 0.1682], ["Si", 0.25, 0.5, 0.1682], ["Si", 0.5, 0.25, 0.1682], ["Si", 0.75, 0.0, 0.1682], ["Si", 0.5, 0.75, 0.1682], ["Si", 0.75, 0.5, 0.1682], ["Si", 0.125, 0.125, 0.1261], ["Si", 0.375, 0.375, 0.1261], ["Si", 0.125, 0.625, 0.1261], ["Si", 0.375, 0.875, 0.1261], ["Si", 0.625, 0.125, 0.1261], ["Si", 0.875, 0.375, 0.1261], ["Si", 0.625, 0.625, 0.1261], ["Si", 0.875, 0.875, 0.1261], ["Si", 0.9947, 0.0011, 0.0845], ["Si", 0.2521, 0.2527, 0.084], ["Si", 0.9958, 0.5027, 0.0844], ["Si", 0.2557, 0.7481, 0.0841], ["Si", 0.4938, 0.0028, 0.0843], ["Si", 0.7524, 0.2507, 0.0831], ["Si", 0.5004, 0.4983, 0.0825], ["Si", 0.7514, 0.752, 0.0831], ["Si", 0.1223, 0.3784, 0.0443], ["Si", 0.3788, 0.1333, 0.0402], ["Si", 0.1254, 0.876, 0.0463], ["Si", 0.3784, 0.6255, 0.0389], ["Si", 0.6307, 0.3757, 0.0401], ["Si", 0.8745, 0.1247, 0.0395], ["Si", 0.6176, 0.8764, 0.0434], ["Si", 0.8818, 0.6321, 0.0396], ["Si", 0.0312, 0.2283, 0.0014], ["Si", 0.2295, 0.0171, 0.0058], ["Si", 0.0298, 0.7437, 0.9991], ["Si", 0.2212, 0.5227, 0.0019], ["Si", 0.5216, 0.24, 0.9962], ["Si", 0.7158, 0.0216, 0.0024], ["Si", 0.5349, 0.7248, 0.9985], ["Si", 0.7445, 0.5173, 0.9991], ["O", 0.2671, 0.4304, 0.9663], ["Ge", 0.2166, 0.6344, 0.712], ["O", 0.7129, 0.4517, 0.596], ["O", 0.5762, 0.223, 0.5785], ["O", 0.791, 0.9045, 0.6148], ["O", 0.1696, 0.7749, 0.5423], ["Ge", 0.4399, 0.2214, 0.549], ["Ge", 0.934, 0.2276, 0.5776], ["O", 0.5186, 0.4747, 0.5495], ["O", 0.3659, 0.7678, 0.8871], ["O", 0.1472, 0.3651, 0.8428], ["O", 0.6293, 0.697, 0.5722], ["O", 0.8537, 0.8341, 0.4312], ["O", 0.6818, 0.6362, 0.4193], ["Ge", 0.9161, 0.3942, 0.9258], ["O", 0.9016, 0.0533, 0.9094], ["Ge", 0.2826, 0.8272, 0.5077], ["O", 0.9159, 0.486, 0.6639], ["O", 0.4949, 0.5256, 0.9213], ["O", 0.8631, 0.304, 0.8851], ["O", 0.7866, 0.284, 0.4647], ["Ge", 0.5197, 0.674, 0.7058], ["Ge", 0.0345, 0.7884, 0.571], ["O", 0.4885, 0.9809, 0.4685], ["O", 0.2822, 0.9268, 0.9698], ["O", 0.0112, 0.5054, 0.9044], ["O", 0.4814, 0.4779, 0.7171], ["O", 0.3404, 0.6119, 0.7947], ["O", 0.4644, 0.4164, 0.6254], ["O", 0.9279, 0.337, 0.5381], ["O", 0.1794, 0.0632, 0.7092], ["O", 0.9674, 0.1003, 0.7588], ["O", 0.47, 0.1381, 0.8286], ["O", 0.7576, 0.8361, 0.8084], ["Ge", 0.4409, 0.0857, 0.7739], ["O", 0.044, 0.2578, 0.6852], ["Ge", 0.4871, 0.6782, 0.9057], ["O", 0.5814, 0.8363, 0.7015], ["O", 0.3146, 0.3089, 0.5734], ["O", 0.6105, 0.2969, 0.6671], ["Ge", 0.5596, 0.8879, 0.506], ["O", 0.1247, 0.616, 0.4317], ["Ge", 0.5175, 0.7155, 0.6116], ["O", 0.7556, 0.9313, 0.9644], ["O", 0.3804, 0.6416, 0.5953], ["O", 0.9891, 0.0095, 0.4675], ["O", 0.6583, 0.9614, 0.5403], ["O", 0.3182, 0.384, 0.4398], ["Ge", 0.4003, 0.4244, 0.484], ["O", 0.9094, 0.8425, 0.5408], ["O", 0.4296, 0.8266, 0.5308], ["O", 0.3467, 0.0935, 0.5496], ["O", 0.7541, 0.9829, 0.746], ["O", 0.649, 0.1791, 0.894], ["Ge", 0.4654, 0.365, 0.6791], ["O", 0.4987, 0.7713, 0.9519], ["O", 0.8351, 0.8005, 0.8918], ["Ge", 0.1502, 0.9642, 0.8373], ["Ge", 0.5372, 0.9481, 0.6654], ["Ge", 0.2925, 0.1164, 0.6756], ["O", 0.2782, 0.5276, 0.8938], ["O", 0.5951, 0.6766, 0.7531], ["Ge", 0.8761, 0.905, 0.9301], ["O", 0.3602, 0.7021, 0.7009], ["O", 0.3052, 0.7309, 0.4651], ["Ti", 0.6438, 0.8475, 0.7623], ["Ge", 0.3736, 0.4148, 0.9247], ["O", 0.1091, 0.6299, 0.8362], ["Ge", 0.9223, 0.8943, 0.6466], ["Ge", 0.2071, 0.7036, 0.8015], ["Ti", 0.3688, 0.4902, 0.5732], ["O", 0.8431, 0.2661, 0.622], ["O", 0.633, 0.9493, 0.8727], ["Ge", 0.6144, 0.3379, 0.6143], ["O", 0.6541, 0.0551, 0.6664], ["Ti", 0.2771, 0.2606, 0.8392], ["O", 0.4993, 0.8727, 0.6194], ["Ge", 0.0282, 0.1139, 0.7098], ["Ti", 0.6696, 0.546, 0.5525], ["Ti", 0.8735, 0.0029, 0.7934], ["Ti", 0.3162, 0.907, 0.9151], ["Ge", 0.8044, 0.95, 0.5628], ["O", 0.0806, 0.2478, 0.5983], ["O", 0.1696, 0.938, 0.8901], ["O", 0.4079, 0.0131, 0.6872], ["O", 0.3064, 0.4995, 0.5202], ["O", 0.2002, 0.1129, 0.8277], ["O", 0.4172, 0.034, 0.9049], ["O", 0.4624, 0.2812, 0.4995], ["O", 0.0504, 0.8923, 0.6126], ["O", 0.3556, 0.3367, 0.7935], ["O", 0.1658, 0.1985, 0.4588], ["O", 0.9904, 0.2913, 0.9583], ["Ge", 0.8623, 0.3944, 0.4938], ["O", 0.2352, 0.4834, 0.731], ["O", 0.7676, 0.5166, 0.5082], ["O", 0.9133, 0.7497, 0.6711], ["O", 0.5187, 0.5181, 0.4655], ["O", 0.2437, 0.8564, 0.8114], ["O", 0.2539, 0.0919, 0.6244], ["O", 0.1423, 0.6246, 0.6644], ["O", 0.995, 0.6449, 0.5941], ["O", 0.1301, 0.1201, 0.9889], ["O", 0.6099, 0.6895, 0.8697], ["O", 0.6298, 0.1334, 0.4331], ["Ti", 0.3656, 0.4731, 0.7651], ["O", 0.6538, 0.7881, 0.4779], ["O", 0.581, 0.1654, 0.7454], ["Ge", 0.9886, 0.6217, 0.6487], ["O", 0.1276, 0.634, 0.9857], ["Ge", 0.2123, 0.1663, 0.5783], ["O", 0.3506, 0.2958, 0.8871], ["O", 0.5249, 0.9304, 0.7823], ["O", 0.813, 0.2633, 0.7081], ["O", 0.9293, 0.0217, 0.6784], ["O", 0.9889, 0.8269, 0.9588], ["Ge", 0.7057, 0.8142, 0.8601], ["Ge", 0.9049, 0.3251, 0.6693], ["Ge", 0.1266, 0.0685, 0.4878], ["O", 0.3422, 0.2679, 0.6875], ["O", 0.1073, 0.1039, 0.5395], ["O", 0.8585, 0.0995, 0.5577], ["O", 0.8019, 0.4653, 0.9557], ["O", 0.1389, 0.7119, 0.7512], ["O", 0.2372, 0.9568, 0.4799], ["O", 0.6221, 0.129, 0.9857], ["O", 0.6437, 0.6247, 0.9892], ["Ge", 0.1383, 0.5053, 0.8703], ["O", 0.9784, 0.4532, 0.4629], ["O", 0.0001, 0.9317, 0.8209], ["Ti", 0.7059, 0.13, 0.7145], ["Ge", 0.8042, 0.1556, 0.8818], ["Ge", 0.538, 0.0791, 0.8731], ["O", 0.47, 0.3071, 0.9561], ["O", 0.5717, 0.6352, 0.6554], ["O", 0.8117, 0.1097, 0.8293]]}, "definitions": "The barrier for holes is the channel's valence edge less the insulator's, and that for electrons is the insulator's conduction edge less the channel's. By our own rule, the glass's valence edge passes over one filled level for every 20 anions, which in oxides usually puts it 0.2 to 0.7 eV under the highest, and with nitrogen can put it further. Its conduction edge passes over up to as many empty levels that are spread over fewer than ten atoms.", "run_times": ["r²SCAN and HSE06 on the channel's crystal in our DFT code (8 atoms): 26 s on 16 vCPUs (Intel Xeon).", "melt, quench and vibrations of the glass with PET-MAD, 6 runs (105 atoms): 831 to 1,770 s each on 4 vCPUs (Intel Xeon).", "r²SCAN relaxation of the glass in our DFT code, 6 runs (105 atoms): 227 to 705 s each on 16 vCPUs (Intel Xeon).", "levels of the glass in our DFT code, once with HSE06 and twice with dielectric-dependent PBE0, 6 runs (105 atoms): 500 to 830 s each on 16 vCPUs (AMD EPYC, Intel Xeon).", "melt and quench of the insulator on the channel with PET-MAD, 10 runs (224 atoms): 664 to 1,616 s each on 16 vCPUs (AMD EPYC, Intel Xeon).", "r²SCAN relaxation of the stack in our DFT code, 10 runs (224 atoms): 212 to 462 s each on 16 vCPUs (Intel Xeon)."]}